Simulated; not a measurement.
{"material": "amorphous Zn₄₀Ta₃₁Ti₂₉ oxide", "family": "optical oxide films and glasses", "design": {"base": "Ta", "second": "Zn", "second_percent": 40, "third": "Ti", "third_percent": 29, "fourth": null, "fourth_percent": 0}, "nominal_atomic_percent": {"O": 63.7, "Ta": 11.25, "Ti": 10.53, "Zn": 14.52}, "method": "One cell of this glass, which learned potentials quenched from the melt and DFT then relaxed. One cell's values scatter about the glass's. Springs kept the hot anions from pairing. So fast a quench leaves more disorder than a real glass has, and the composition may really crystallise or unmix. VASP then calculated the cells in r²SCAN+rVV10 at one k-point, without spin. A cell counts as relaxed if no force is over 0.15 eV/Å. A learned potential proposes how the ions follow a strain or a field, and directions in which it slides are pinned. That can leave one cell's modulus a fifth too high. The moduli are Voigt's averages, an upper bound. Neighbours are counted within 1.32 times the cation's usual distance to its three nearest anions, and their means are over the cations. The mean bond length averages each kind of bond's median. The formation energy is from the elements' crystals and molecules, whose runs had their own cutoff and k-meshes, with no correction. The electrons' responses are plain r²SCAN's. The spectrum is of independent electrons on a finer mesh, with the empty bands raised by HSE06's shift. Tauc's line is fitted where α is 30,000 to 200,000 per cm, and no gap is given where it ends well below the cells' lowest transitions. The index is at 633 nm, from ε∞ in a finite field, with that spectrum's dispersion.", "check_against_measurements": {"summary": "Against measurements on dense films and bulk glasses of oxides and oxynitrides, this method's mean error, and its root-mean-square error in a change, were: density 1% low and 5% (45 cases); Young's modulus 18% low and 21% (29 cases); index 1% high and 3% (34 cases); dielectric constant κ 3% low and 37% (76 cases); Tauc gap 13% low and 23% (31 cases, and 1 with no value). Over amorphous materials of all sorts, they were 1% high and 2% for 50 bond lengths, and 1% high and 13% for 53 coordination numbers. No formation energy or thermal conductivity was compared.", "properties": {"density": {"bar": "met", "least_change_taken_as_resolved": "12%"}, "Young's modulus": {"bar": "missed, with an error in a change of 21% (23% among films), against a bar of 11% and 64% for predicting no change", "least_change_taken_as_resolved": "26%"}, "refractive index": {"bar": "missed, with an error in a change of 4.1% among films, against a bar of 3.5% and 19% for predicting no change", "least_change_taken_as_resolved": "7%"}, "dielectric constant κ": {"bar": "missed, with an error in a change of 37% (45% among films), against a bar of 15% and 90% for predicting no change", "least_change_taken_as_resolved": "57%"}, "Tauc gap": {"bar": "missed, with an error in a change of 23%, against a bar of 9% and 39% for predicting no change", "least_change_taken_as_resolved": "26%"}, "mean bond length": {"bar": "missed, with an error in a change of 2.7% among films, against a bar of 2% and 22% for predicting no change", "least_change_taken_as_resolved": "4%"}, "mean coordination number": {"bar": "missed, with an error in a change of 13% (15% among films), against a bar of 10% and 69% for predicting no change", "least_change_taken_as_resolved": "17%"}}}, "atoms_in_the_cell": {"O": 61, "Ta": 10, "Ti": 11, "Zn": 14}, "density_g_per_cm3": 6.044, "youngs_modulus_gpa": 106.427, "mean_coordination": 5.229, "mean_bond_length_angstrom": 1.971, "formation_energy_ev_per_atom": -2.713, "static_dielectric_constant": 19.996, "refractive_index": 2.163, "tauc_gap_ev": 4.339, "bulk_modulus_gpa": 105.318, "shear_modulus_gpa": 39.963, "electronic_dielectric_constant": 4.474, "hse06_gap_between_levels_at_gamma_ev": 4.323, "failures": [], "structure_from_the_learned_potential": {"cubic_cell_side_angstrom": 10.53, "positions_angstrom": {"O": [[7.891, 0.518, 1.935], [5.1, 7.088, 9.13], [9.636, 0.764, 4.505], [2.036, 0.631, 3.114], [4.102, 4.527, 0.715], [4.805, 3.526, 3.49], [6.261, 2.48, 0.315], [10.368, 9.603, 2.364], [0.688, 0.749, 0.243], [1.036, 5.541, 1.579], [1.256, 8.797, 5.355], [6.104, 4.006, 5.553], [9.207, 3.032, 5.802], [1.584, 2.511, 5.883], [5.233, 7.068, 4.103], [9.803, 6.292, 9.394], [0.217, 6.671, 3.893], [4.545, 9.356, 3.043], [5.981, 9.519, 0.59], [7.109, 9.134, 3.639], [4.343, 7.338, 0.958], [10.072, 1.012, 7.949], [2.223, 5.806, 9.052], [3.582, 3.987, 6.918], [7.693, 6.236, 3.968], [4.362, 1.585, 5.311], [3.252, 10.436, 6.762], [2.234, 1.864, 8.483], [6.687, 6.572, 6.519], [5.33, 9.568, 8.576], [1.403, 3.205, 0.205], [6.25, 8.996, 6.208], [3.669, 7.526, 6.646], [2.105, 3.461, 2.835], [4.985, 1.956, 7.958], [9.528, 5.628, 6.372], [0.695, 7.741, 7.44], [3.301, 10.021, 0.415], [2.141, 8.246, 2.435], [8.935, 4.369, 2.183], [9.004, 7.242, 1.605], [9.458, 2.973, 9.999], [7.694, 8.129, 8.732], [1.493, 5.54, 5.826], [0.095, 4.007, 4.125], [6.193, 4.908, 1.742], [5.523, 1.273, 2.85], [7.412, 1.141, 8.733], [7.264, 6.476, 0.239], [3.115, 5.951, 3.544], [6.991, 1.111, 5.812], [2.636, 8.511, 8.923], [0.369, 3.735, 8.02], [7.75, 3.653, 7.918], [5.747, 4.579, 9.254], [8.917, 9.536, 10.496], [0.497, 8.072, 0.095], [10.292, 2.008, 2.207], [3.618, 1.979, 1.174], [8.924, 8.342, 5.478], [7.543, 2.729, 3.61]], "Ta": [[9.342, 2.53, 3.847], [0.408, 4.008, 6.142], [0.449, 1.987, 9.182], [6.376, 2.723, 8.949], [5.043, 3.117, 1.665], [10.407, 7.267, 5.664], [1.821, 2.011, 1.77], [7.834, 5.809, 2.169], [4.342, 8.834, 10.067], [3.214, 2.197, 6.891]], "Ti": [[1.149, 7.24, 9.135], [9.525, 0.181, 1.275], [6.283, 10.182, 2.316], [5.478, 5.79, 10.506], [8.817, 7.607, 10.25], [2.482, 8.811, 6.917], [6.201, 7.841, 7.742], [6.731, 7.681, 4.857], [3.788, 7.695, 2.738], [1.477, 5.22, 3.33], [6.021, 2.437, 4.711]], "Zn": [[3.825, 0.476, 3.776], [9.225, 4.569, 8.796], [10.248, 3.986, 0.914], [1.576, 9.504, 0.913], [3.065, 5.781, 7.19], [8.108, 10.162, 5.019], [7.221, 10.032, 9.624], [0.697, 10.125, 4.093], [5.351, 0.133, 6.811], [4.79, 5.196, 4.47], [0.312, 7.542, 2.128], [2.342, 4.883, 0.173], [8.472, 1.689, 7.095], [7.666, 4.877, 6.3]]}}, "structure_relaxed_by_dft": {"cubic_cell_side_angstrom": 10.512, "positions_angstrom": {"O": [[7.888, 0.46, 1.993], [5.056, 7.079, 9.123], [9.632, 0.773, 4.502], [2.057, 0.616, 3.073], [4.104, 4.55, 0.796], [4.817, 3.517, 3.501], [6.29, 2.425, 0.294], [10.37, 9.617, 2.341], [0.746, 0.76, 0.223], [1.017, 5.546, 1.508], [1.279, 8.795, 5.345], [6.192, 3.902, 5.561], [9.17, 3.032, 5.796], [1.584, 2.58, 5.881], [5.142, 6.91, 4.165], [9.796, 6.3, 9.395], [0.203, 6.644, 3.896], [4.549, 9.271, 3.079], [6.005, 9.465, 0.594], [7.073, 9.036, 3.629], [4.338, 7.311, 0.986], [10.122, 0.974, 7.899], [2.227, 5.815, 9.025], [3.693, 4.1, 6.532], [7.651, 6.22, 3.967], [4.362, 1.558, 5.274], [3.202, 10.504, 6.795], [2.292, 2.024, 8.432], [6.637, 6.534, 6.529], [5.302, 9.578, 8.579], [1.4, 3.212, 0.181], [6.173, 8.948, 6.192], [3.66, 7.573, 6.668], [2.067, 3.441, 2.79], [4.968, 2.053, 7.897], [9.488, 5.654, 6.355], [0.675, 7.821, 7.464], [3.312, 9.999, 0.486], [2.136, 8.183, 2.457], [8.979, 4.39, 2.221], [8.974, 7.265, 1.605], [9.437, 2.89, 9.976], [7.661, 8.112, 8.71], [1.45, 5.617, 5.947], [0.106, 4.015, 4.147], [6.262, 4.815, 1.669], [5.502, 1.242, 2.818], [7.385, 1.123, 8.611], [7.229, 6.501, 0.265], [3.049, 5.885, 3.567], [6.99, 1.041, 5.75], [2.636, 8.523, 8.94], [0.343, 3.74, 8.025], [7.747, 3.709, 7.951], [5.676, 4.558, 9.246], [8.893, 9.558, 10.463], [0.483, 8.096, 0.096], [10.276, 1.999, 2.186], [3.644, 2.011, 1.121], [8.92, 8.349, 5.488], [7.539, 2.705, 3.532]], "Ta": [[9.34, 2.538, 3.828], [0.368, 4.067, 6.152], [0.487, 1.986, 9.131], [6.392, 2.742, 8.927], [5.102, 3.102, 1.686], [10.418, 7.288, 5.665], [1.856, 1.978, 1.702], [7.836, 5.808, 2.17], [4.333, 8.816, 10.075], [3.246, 2.256, 6.793]], "Ti": [[1.138, 7.257, 9.136], [9.496, 0.213, 1.27], [6.26, 10.112, 2.317], [5.447, 5.776, 0.005], [8.788, 7.63, 10.226], [2.469, 8.85, 6.941], [6.152, 7.815, 7.723], [6.622, 7.608, 4.849], [3.77, 7.61, 2.783], [1.43, 5.187, 3.243], [6.058, 2.398, 4.669]], "Zn": [[3.831, 0.425, 3.758], [9.209, 4.582, 8.835], [10.217, 3.943, 0.896], [1.575, 9.49, 0.962], [3.066, 5.796, 7.22], [8.11, 10.089, 4.959], [7.197, 10.021, 9.559], [0.709, 10.135, 4.094], [5.358, 0.155, 6.82], [4.529, 5.02, 4.746], [0.291, 7.534, 2.14], [2.371, 4.868, 0.151], [8.501, 1.607, 7.031], [7.671, 4.871, 6.286]]}}, "run_times": ["melt and quench on the learned potential PET-MAD-S 1.6 (with VASP's single points, to correct its pressure), 6 runs (96 to 102 atoms): 6,078 to 10,229 s each on 4 vCPUs (AMD EPYC).", "r²SCAN+rVV10 relaxation in VASP, 6 runs (96 to 102 atoms): 1,129 to 1,823 s each on 16 vCPUs (AMD EPYC, Intel Xeon).", "r²SCAN response to a field in VASP, 4 runs (96 to 102 atoms): 1,426 to 2,111 s each on 16 vCPUs (AMD EPYC, Intel Xeon).", "r²SCAN+rVV10 force constants in VASP, 4 runs (96 to 102 atoms): 1,466 to 2,398 s each on 16 vCPUs (AMD EPYC).", "r²SCAN+rVV10 elastic constants in VASP, 6 runs (96 to 102 atoms): 2,146 to 3,879 s each on 16 vCPUs (AMD EPYC).", "HSE06 levels in VASP, 4 runs (96 to 102 atoms): 188 to 407 s each on 16 vCPUs (AMD EPYC, Intel Xeon).", "r²SCAN optical spectrum in VASP, 4 runs (96 to 102 atoms): 536 to 1,005 s each on 16 vCPUs (AMD EPYC)."]}